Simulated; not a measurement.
{"formula": "KMgF3", "space_group": "Pm-3m", "property": "the elastic constants, and the bulk, shear and Young's moduli, in HSE06", "method": {"name": "small strains in HSE06, starting from the crystal as relaxed in HSE06", "program": "dft", "run_in": "HSE06", "as_run": ["The DFT code strained the relaxed crystal in HSE06. Its stresses are corrected for a coarse k-mesh by runs of r²SCAN."], "in_general": "The crystal is relaxed in HSE06, with D3 dispersion if its ground state is in HSE06+D3 or has layers, chains or molecules, and strained slightly along each independent direction, in its magnetic order. Each cell's atoms are relaxed on a coarse k-mesh, and r²SCAN's change of stress on a fine one corrects for that, except in magnetic, correlated or nearly gapless insulators. The moduli are Hill's means at 0 K. The DFT code relaxes the crystal and each strained cell's atoms, and gives the stresses. Our own scripts combine them and fit the constants."}, "notes": ["The DFT code strained the relaxed crystal in HSE06. Its stresses are corrected for a coarse k-mesh by runs of r²SCAN."], "structure": {"cell": {"a": 4.005}, "sites": [["K", "1a", 0, 0, 0], ["Mg", "1b", 0.5, 0.5, 0.5], ["F", "3c", 0, 0.5, 0.5]], "relaxed_in": "HSE06", "starting_structure": "a measured one from the Crystallography Open Database"}, "values": {"bulk_modulus_in_HSE06_in_GPa": 73, "shear_modulus_in_HSE06_in_GPa": 48, "Young's_modulus_in_HSE06_in_GPa": 117}, "notes_on_the_results": {"notes": ["Elastic constants in GPa (atoms relaxed under strains of about 1%): C₁₁ = 135, C₁₂ = 42.1, C₄₄ = 48.2.", "A polycrystal, by Hill's mean: bulk modulus 73.2 GPa, shear modulus 47.6 GPa, Young's modulus 117 GPa, Poisson's ratio 0.23.", "Held at the hybrid's lattice and not its own, and with its atoms relaxed, r²SCAN gives a bulk modulus of 71.9 GPa and a shear modulus of 48.8 GPa."]}, "run_times": {"this_calculation": ["r²SCAN relaxation in a fixed cell for the elastic constants, 3 runs (5 atoms, 7×7×7 k-mesh, 1 step): 2 to 4 s each on 4 vCPUs (AMD EPYC), summing to 10 s.", "HSE06 relaxation in a fixed cell for the elastic constants, 2 runs (5 atoms, 54 k-points, 1 step): 3 to 4 s each on 16 vCPUs (AMD EPYC).", "r²SCAN single point for the elastic constants, 4 runs (5 atoms): from 1 s (54 k-points) to 2 s (7×7×7 k-mesh) on 4 vCPUs (AMD EPYC), summing to 6 s.", "Together these used 2.9 vCPU-minutes."]}}